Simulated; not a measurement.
{"conductor": "TaC (rock salt)", "boundary": "Σ3 (111)[1-10] symmetric tilt boundary", "disorientation_deg": 60.0, "series": ["The resistance of grain boundaries in TaC (rock salt): symmetric tilt about [1-10]", "The resistance of grain boundaries in TaC (rock salt): symmetric tilt about [11-2]", "The resistance of grain boundaries in TaC (rock salt): twist on (111)", "The resistance of grain boundaries in TaC (rock salt): the misorientation of the (111) twin, on other planes through [1-10]", "The resistance of the Σ3 (111)[1-10] symmetric tilt boundary in cubic conductors"], "method": "Landauer transmission at zero bias between two semi-infinite perfect crystals, from plane-wave PAW DFT in our DFT code, in r²SCAN, PBEsol, LAK (the meta-GGA of Lebeda, Aschebrock and Kümmel) and PBEsol+SOC (with spin–orbit coupling), all on one structure. The junction's potential comes from a slab of 39 atoms, with about 15 Å or more of each crystal, k-points that span 57 Å or more, Fermi–Dirac occupations at 300 K and no search for lower electronic states. Each crystal's potential comes from a bulk run of its own. The plane waves fade out smoothly around 390 eV in r²SCAN, 390 eV in PBEsol, 570 eV in LAK and 390 eV in PBEsol+SOC. The conductance per area, G, is averaged over the electrons' energies at 300 K, with the atoms at rest, and is summed over 620 inequivalent k-points in r²SCAN, which the program refined. With G₁ and G₂ the perfect crystals' ballistic conductances, the specific resistance is 1/G − (1/G₁ + 1/G₂)/2, a formula that takes the arriving electrons' directions to be randomised. 1 fΩ m² is 10⁻¹⁵ Ω m². In r²SCAN, PBEsol, LAK and PBEsol+SOC we left out the program's second self-consistent run, at 300 K and on refined k-points.", "structure_found_by": "The clean boundary is flat, ordered and at 0 K. 1,021 trials on interatomic potentials, ranked by the learned potential PET-MAD, proposed its forms, at the crystal's own composition. r²SCAN relaxed the best in a periodic bicrystal, whose boundaries are about 13 Å apart, and this is the lowest that ended soundly, or the simplest that ties with it. It was then set between two perfect crystals at r²SCAN's lattice, which were held at the offset of that bicrystal's grains, and r²SCAN relaxed the 19 Å between them again, in a slab with about 7 Å or more of each.", "tests": "On 15 ordered grain boundaries in 11 conductors, 25 Å of each crystal in the slab changed the resistance by at most 0.5%. Relaxing a region about 10 Å thicker around each of those boundaries changed its resistance by at most 2%. As a second code, SIESTA with TBtrans repeated 200 of our smaller ordered boundaries in PBEsol, on the same structures and by the same formula. Of those, 95 had a guest, and 183 were drawn at random. It gave no result on 2 more. Our DFT code's whole resistance differed from SIESTA's by a median 1.3%, and by at most 20%.", "lab_check": "We found no usable measurement of the resistance of a boundary or fault in such a compound. On elemental metals' clean boundaries this method missed its lab check, as in earlier studies, since real polycrystals resisted up to several times as much.", "doubts": ["Some of these results are doubtful; see the notes after them."], "results": {"r²SCAN": {"specific_resistance_fOhm_m2": 0.813, "conductance_per_fOhm_m2": 0.592, "perfect_crystal's_ballistic_conductance_per_fOhm_m2": 1.14, "percent_of_channels_reflected": 48.1, "program's_estimate_of_the_k_sum's_error_in_the_conductance_percent": 0.5}, "PBEsol": {"specific_resistance_fOhm_m2": 0.783, "conductance_per_fOhm_m2": 0.6018, "perfect_crystal's_ballistic_conductance_per_fOhm_m2": 1.14, "percent_of_channels_reflected": 47.1, "program's_estimate_of_the_k_sum's_error_in_the_conductance_percent": 0.3}, "LAK": {"specific_resistance_fOhm_m2": 0.811, "conductance_per_fOhm_m2": 0.5945, "perfect_crystal's_ballistic_conductance_per_fOhm_m2": 1.15, "percent_of_channels_reflected": 48.2, "program's_estimate_of_the_k_sum's_error_in_the_conductance_percent": 0.4}, "PBEsol+SOC": {"specific_resistance_fOhm_m2": 0.774, "conductance_per_fOhm_m2": 0.604, "perfect_crystal's_ballistic_conductance_per_fOhm_m2": 1.13, "percent_of_channels_reflected": 46.8, "program's_estimate_of_the_k_sum's_error_in_the_conductance_percent": 0.4}}, "range_across_methods_as_percent_of_their_mean": 4.9, "resistivity_that_one_such_boundary_across_a_line_every_10_nm_would_add_uOhm_cm": {"r²SCAN": 8.13, "PBEsol": 7.83, "LAK": 8.11, "PBEsol+SOC": 7.74}, "copper_calculated_likewise": {"boundary": "Σ5 (210)[001] symmetric tilt boundary", "specific_resistance_fOhm_m2": {"r²SCAN": 0.142, "PBEsol": 0.14, "LAK": 0.146}, "this_boundary's_over_that": {"r²SCAN": 5.7, "PBEsol": 5.6, "LAK": 5.6}}, "the_boundary": {"about": "In r²SCAN, for the clean boundary in the periodic bicrystal. A bond joins unlike atoms within 2.79 Å. An atom is disturbed if its neighbours lie, as a root mean square, over a tenth of the shortest bond from their places in either grain. So small an energy is sensitive to the k-points. ", "lattice_constants_A": [4.462, 4.462, 4.462], "energy_J_m2": 0.221, "excess_volume_A3_per_A2": 0.06, "repeat's_area_A2": 8.6, "the_boundary's_plane_is": "a mirror", "disturbed_atoms_per_nm2": 34.8, "net_bonds_missing_per_nm2": 0.0, "shortest_distances_A": {"bicrystal": {"C–C": 2.68, "C–Ta": 2.21, "Ta–Ta": 3.12}, "bulk": {"C–C": 3.16, "C–Ta": 2.23, "Ta–Ta": 3.16}}}, "its_electrons": {"method": "r²SCAN", "percent_reflected_at_0.15_eV_below_the_Fermi_level_at_it_and_0.15_eV_above": [49, 48, 48], "least_and_most_Bader_charge_e": {"between_the_crystals": {"C": [-2.01, -1.96], "Ta": [1.81, 2.07]}, "in_the_lower_crystal": {"C": -2.01, "Ta": 2.01}}}, "structure": {"repeat_in_the_plane_A": [[3.155, 0.0, 0.0], [1.5775, 2.7323, 0.0]], "lower_crystal": {"fills_the_heights_below_A": 3.251, "vectors_A": [[1.5775, -2.7323, 0.0], [3.155, 0.0, 0.0], [1.5775, -0.9108, 2.5761]], "atoms_A": [["Ta", 0.0, 0.0, 2.607], ["C", 0.0, 0.0, 6.471]]}, "atoms_between_A": [["C", 1.578, 0.911, 3.879], ["Ta", 3.155, 1.822, 5.165], ["C", 0.0, 0.0, 6.461], ["Ta", 1.578, 0.911, 7.746], ["C", 3.155, 1.822, 9.052], ["Ta", 0.0, 0.0, 10.337], ["C", 1.578, 0.911, 11.598], ["Ta", 3.155, 1.822, 12.943], ["C", 1.578, 0.911, 14.288], ["Ta", 0.0, 0.0, 15.549], ["C", 3.155, 1.822, 16.834], ["Ta", 1.578, 0.911, 18.14], ["C", 0.0, 0.0, 19.425], ["Ta", 3.155, 1.822, 20.721], ["C", 1.578, 0.911, 22.006]], "upper_crystal": {"fills_the_heights_above_A": 22.634, "vectors_A": [[-1.5775, 2.7323, 0.0], [-3.155, 0.0, 0.0], [-1.5775, 0.9108, 2.5761]], "atoms_A": [["Ta", 0.0, 0.0, 15.55], ["C", 0.0, 0.0, 19.414]]}}, "notes_on_the_results": {"doubts": ["In the transmission's longer slab r²SCAN leaves a force of 0.27 eV/Å on a relaxed atom."]}, "run_times": ["r²SCAN relaxation between two leads, in our DFT code (25 atoms): 22 s on 16 vCPUs (Intel Xeon 6975P-C).", "r²SCAN transmission in our DFT code (39 atoms): 212 s on 16 vCPUs (Intel Xeon 6975P-C).", "PBEsol transmission in our DFT code (39 atoms): 193 s on 16 vCPUs (Intel Xeon 6975P-C).", "LAK transmission in our DFT code (39 atoms): 261 s on 16 vCPUs (Intel Xeon 6975P-C).", "PBEsol+SOC transmission in our DFT code (39 atoms): 41 s on one H100."]}